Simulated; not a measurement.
{"formula": "TiVP2", "space_group": "P-3m1", "property": "Bader charges", "method": {"name": "r²SCAN, with Bader's analysis of the density", "program": "our DFT code", "known_error": "In our tests on over 100 crystals, our DFT code's and VASP's mean charges of an element differed by 0.01 e in the median, and by about 0.3 e at most, in perchlorates, where our DFT code's match a calculation with all the electrons."}, "notes": ["A Bader charge is not an oxidation state: in a salt it's usually smaller, and in an alloy it also counts how the atoms share the space.", "Our own script averages the atoms' charges, and gives any maximum of the density on a bond between two like atoms of a non-metal or metalloid to those atoms.", "Electrons between the atoms, as in an electride, count as an atom's unless the density has a maximum there.", "The remaining notes are on the crystal's structure and ground state.", "r²SCAN can give a metal moments that are too large, or that the real one lacks, and can choose the wrong order."], "caution": "The crystal's structure or ground state is in some doubt; see the notes after the results.", "structure": {"cell": {"a": 3.41, "c": 6.005}, "sites": [["Ti", "1a", 0, 0, 0], ["V", "1b", 0, 0, 0.5], ["P", "2d", "1/3", "2/3", 0.2548]], "relaxed_in": "r²SCAN", "starting_structure": "a calculated one from the Alexandria database"}, "values": {"mean_charges_e": {"Ti": 1.52, "V": 1.25, "P": -1.38}, "mean_basin_volumes_Å3": {"Ti": 9.5, "V": 9.9, "P": 20.5}}, "ground_state": {"method": "r²SCAN", "program": "our DFT code", "energy_above_hull_meV_per_atom": 46, "magnetic_order": "antiferromagnetic"}, "notes_on_the_results": {"notes": ["The remaining notes are on the crystal's structure and ground state.", "In its magnetic order, a distortion strains the crystal by up to 0.2%, which is averaged out in the structure that is given."]}, "run_times": {"this_property": ["Our DFT code, r²SCAN single point with Bader charges (8 atoms, 800 k-points, spin-polarised): 41 s on 16 vCPUs (Intel Xeon)."]}}